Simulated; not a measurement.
{"formula": "Mg2TlIn", "space_group": "R-3m", "property": "Bader charges", "method": {"name": "r²SCAN, with Bader's analysis of the density", "program": "our DFT code", "known_error": "In our tests on over 100 crystals, our DFT code's and VASP's mean charges of an element differed by 0.01 e in the median, and by about 0.3 e at most, in perchlorates, where our DFT code's match a calculation with all the electrons."}, "notes": ["A Bader charge is not an oxidation state: in a salt it's usually smaller, and in an alloy it also counts how the atoms share the space.", "Our own script averages the atoms' charges, and gives any maximum of the density on a bond between two like atoms of a non-metal or metalloid to those atoms.", "Electrons between the atoms, as in an electride, count as an atom's unless the density has a maximum there.", "The values leave out spin–orbit coupling."], "caution": "The crystal's structure or ground state is in some doubt; see the notes after the results.", "values": {"mean_charges_e": {"Mg": 1.4, "Tl": -1.38, "In": -1.43}, "mean_basin_volumes_Å3": {"Mg": 8.8, "Tl": 38.7, "In": 39.2}}, "structure": {"cell": {"a": 3.424, "c": 28.179}, "sites": [["Mg", "6c", 0, 0, 0.2499], ["Tl", "3a", 0, 0, 0], ["In", "3b", 0, 0, 0.5]], "relaxed_in": "r²SCAN", "starting_structure": "a calculated one from the Alexandria database"}, "ground_state": {"method": "r²SCAN", "program": "our DFT code", "energy_above_hull_meV_per_atom": 25, "magnetic_order": "none"}, "notes_on_the_results": {"notes": ["The remaining notes are on the crystal's structure and ground state.", "Learned potentials relaxed some other structures of this formula and put them higher, and DFT didn't calculate them, so one may still be lower."]}, "run_times": {"this_property": ["Our DFT code, r²SCAN single point with Bader charges (4 atoms, 2,700 k-points): 29 s on 4 vCPUs (Intel Xeon)."]}}